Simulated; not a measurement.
{"formula": "Sc10Sb3Te3", "space_group": "P-62m", "property": "orbital make-up of the electronic states", "method": {"name": "r²SCAN, with Löwdin's projections of the states", "program": "our DFT code", "known_error": "In our tests on 61 crystals, our DFT code and VASP agreed within 0.05 eV on a centre and 1 point on a share nine times in ten, but another choice of orbitals often changes a share by 10 to 60% of itself, and typically moves a centre by 0.1 eV, or by 0.3 for an early metal's d and 0.7 for a metal's p."}, "notes": ["Our DFT code projects the states on free atoms' orbitals, made orthogonal by Löwdin's method, and our own script averages over energy, so counts and shares are approximate.", "A shell's centre is the mean energy of the middle 80% of its filled states, over all its element's atoms, and its marks are the means around their 10% and 90% points. Its count includes its share of the bonds, so a formally empty shell has one too.", "Energies are from the Fermi level, and states are counted down to −17 eV. A shell may have gaps between its marks, so its centre is a mean and needn't be a level. Weight in a distant band can pull a mark far out, and the centre too.", "Densities of states are of both spins, and are converged to about 5%, except beside narrow peaks and in dips. Those at the Fermi level are averaged over about 0.1 eV, so beside a steep edge they take in its tail.", "The rest of the states lies in shells that aren't named, such as most elements' outer s, or in no orbital, as between the atoms. Most metals' empty p shells aren't projected on, so their neighbours' counts and shares take in part of that weight.", "The d shell of Sc is wide enough to take in part of the neighbours' states, so its weight in the filled states and at the Fermi level can be too high.", "These states are calculated without spin–orbit coupling, which would split Sb 5p and Te 5p.", "The remaining notes are on the crystal's structure and ground state.", "r²SCAN can give a metal moments that are too large, or that the real one lacks, and can choose the wrong order."], "structure": {"cell": {"a": 8.495, "c": 5.839}, "sites": [["Sc", "3f", 0.2522, 0, 0], ["Sc", "3g", 0.7471, 0, 0.5], ["Sc", "4h", "1/3", "2/3", 0.2513], ["Sb", "3f", 0.6163, 0, 0], ["Te", "3g", 0.3823, 0, 0.5]], "relaxed_in": "r²SCAN", "starting_structure": "a calculated one from the Alexandria database"}, "values": {"filled_shells": {"Sc 3d": {"electrons_per_atom": 2.1, "centre_eV": -1.73, "lower_mark_eV": -6.0, "upper_mark_eV": -0.2}, "Sb 5s": {"electrons_per_atom": 1.5, "centre_eV": -10.34, "lower_mark_eV": -10.6, "upper_mark_eV": -8.6}, "Sb 5p": {"electrons_per_atom": 4.0, "centre_eV": -3.51, "lower_mark_eV": -5.6, "upper_mark_eV": -2.4}, "Te 5s": {"electrons_per_atom": 1.7, "centre_eV": -13.12, "lower_mark_eV": -13.4, "upper_mark_eV": -11.2}, "Te 5p": {"electrons_per_atom": 4.5, "centre_eV": -4.89, "lower_mark_eV": -6.0, "upper_mark_eV": -2.9}}, "states_at_the_fermi_level_per_eV_per_atom": 0.49, "mean_states_per_eV_per_atom_in_ranges_from_the_fermi_level": {"−1.5 to 0 eV": 0.63, "−0.3 to 0 eV": 0.65, "0 to 0.3 eV": 0.44, "0 to 1.5 eV": 0.88}, "shares_at_the_fermi_level_percent": {"Sc 3d": 84, "Sb 5p": 2, "Te 5p": 2, "the rest": 11}, "states_at_the_fermi_level_per_eV_per_atom_of_its_element": {"Sc 3d": 0.66, "Sb 5s": 0.003, "Sb 5p": 0.06, "Te 5s": 0.004, "Te 5p": 0.054}}, "ground_state": {"method": "r²SCAN", "program": "our DFT code", "energy_above_hull_meV_per_atom": 64, "magnetic_order": "antiferromagnetic"}, "notes_on_the_results": {"notes": ["Within 1.5 eV of the Fermi level the density of states, per eV and atom and averaged over about 0.1 eV, is highest (1.32) at +0.65 eV. Within 1.5 eV of the Fermi level it is lowest (0.025) at the lower end of that range."]}, "run_times": {"this_property": ["Our DFT code, r²SCAN single point with density of states (32 atoms, 75 k-points, 486-point k-mesh for the density of states, spin-polarised): 3.5 min on 16 vCPUs (AMD EPYC)."]}}